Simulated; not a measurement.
{"formula": "MnCoRhGa", "space_group": "F-43m", "property": "Bader charges", "method": {"name": "r²SCAN, with Bader's analysis of the density", "program": "our DFT code", "known_error": "In our tests on over 100 crystals, our DFT code's and VASP's mean charges of an element differed by 0.01 e in the median, and by about 0.3 e at most, in perchlorates, where our DFT code's match a calculation with all the electrons."}, "notes": ["A Bader charge is not an oxidation state: in a salt it's usually smaller, and in an alloy it also counts how the atoms share the space.", "Our own script averages the atoms' charges, and gives any maximum of the density on a bond between two like atoms of a non-metal or metalloid to those atoms.", "Electrons between the atoms, as in an electride, count as an atom's unless the density has a maximum there.", "The remaining notes are on the crystal's structure and ground state.", "r²SCAN puts the magnetic metals Cr, Fe and Co too low in energy beside many of their compounds, so one that has been made can seem unstable, most of all where that element is among its competing phases.", "r²SCAN can give a metal moments that are too large, or that the real one lacks, and can choose the wrong order."], "caution": "The crystal's structure or ground state is in some doubt; see the notes after the results.", "values": {"mean_charges_e": {"Mn": 0.72, "Co": -0.13, "Rh": -0.96, "Ga": 0.37}, "mean_basin_volumes_Å3": {"Mn": 10.3, "Co": 12.2, "Rh": 17.1, "Ga": 11.8}}, "structure": {"cell": {"a": 5.902}, "sites": [["Mn", "4a", 0, 0, 0], ["Co", "4c", 0.25, 0.25, 0.25], ["Rh", "4d", 0.75, 0.75, 0.75], ["Ga", "4b", 0.5, 0.5, 0.5]], "relaxed_in": "r²SCAN", "starting_structure": "a calculated one from the Materials Cloud three-dimensional crystals database, as copied in the data set Massive Atomic Diversity"}, "ground_state": {"method": "r²SCAN", "program": "our DFT code", "energy_above_hull_meV_per_atom": 33, "magnetic_order": "antiferromagnetic"}, "notes_on_the_results": {"notes": ["The remaining notes are on the crystal's structure and ground state.", "In its magnetic order, a distortion strains the crystal by up to 0.4% and shifts atoms by up to 0.04 Å, which is averaged out in the structure that is given."]}, "run_times": {"this_property": ["Our DFT code, r²SCAN single point with Bader charges (16 atoms, 1,024 k-points, spin-polarised): 2.4 min on 16 vCPUs (AMD EPYC)."]}}